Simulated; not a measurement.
{"formula": "V3Mo3Al2", "space_group": "R32", "property": "magnetocrystalline anisotropy and orbital moments", "method": {"name": "r²SCAN with spin–orbit coupling, in the projected form, by second variation, summed by tetrahedra, without the spins' canting", "program": "dft", "known_error": "On 20 ferromagnetic metals in our tests, given their measured structures and orders, it had the measured easy direction for 16 and the anisotropy constant within a factor of two for 10, but another order can reverse its sign. r²SCAN has no unique form for spins that can tilt. On 60 random magnets with small cells, in the DFT code but with smearing, older PAW data and coarser k-meshes, the spin–orbit part in its multicollinear form, which we trust less, differed from the projected form's by a median of 21%, and had the other sign for 6."}, "notes": ["The anisotropy is for 0 K, and includes the dipolar energy. We haven't tested the orbital moments against measurements."], "caution": "Some of these results are doubtful; see the notes after them.", "values": {"anisotropy_constant_MJ_per_m3": -0.025, "anisotropy_energy_meV_per_magnetic_atom": -0.006, "easy_plane_at_right_angles_to": "c", "direction_is_clear_of_the_k_point_error": false, "spin_magnetisation_T": 0.11, "orbital_moments_μB": {"spins along c": {"V": -0.011, "Mo": -0.001}, "spins along a": {"V": -0.008, "Mo": -0.003}}}, "structure": {"cell": {"a": 6.888, "c": 8.394}, "sites": [["V", "9d", 0.2556, 0, 0], ["Mo", "9e", 0.7501, 0, 0.5], ["Al", "6c", 0, 0, 0.2452]], "relaxed_in": "r²SCAN", "starting_structure": "a calculated one from the Open Quantum Materials Database"}, "ground_state": {"method": "r²SCAN", "program": "dft", "energy_above_hull_meV_per_atom": 15, "magnetic_order": "ferromagnetic"}, "notes_on_the_results": {"notes": ["Spin–orbit coupling is added to the collinear state by second variation. In r²SCAN the spin moments within atomic spheres are V 0.35, Mo −0.07 μB.", "The spins come out lying in the plane at right angles to c. Along c they cost 0.0060 meV per magnetic atom more, so K = −0.0250 MJ/m³, to within about 0.0217 from the k-points and how they are summed. K is too near its error, so which direction is easier isn't settled.", "In meV per magnetic atom, the energy along a less that along c is made of −0.0055 from spin–orbit coupling in second variation with smearing, −0.0010 from removing the smearing and +0.0005 from the dipolar fields between the atoms (without a sample's shape). Half the change in each element's spin–orbit energy is V −0.0021, Mo −0.0043, Al +0.0003. That splits what two elements cause together equally between them, and would add up to the first part if second order were exact.", "Orbital moments are means over a site's atoms, projected on orthogonalised (Löwdin) atomic orbitals, in second variation, and positive where parallel to the atom's spin.", "The anisotropy field 2|K|/M would be 0.57 T, but no field, magnetic hardness or energy product is given as a value, since K's sign isn't settled.", "The dipolar part is summed over the spin density of the run without spin–orbit coupling. It leaves out each atom's field on itself, taking an atom to be all the points that lie nearest to it. With touching spheres as the atoms, it would be +0.0006 meV per magnetic atom, in place of +0.0005.", "In its projected form, r²SCAN sees the spin density only along the direction that is being tested, so a tilt of the spins away from that direction has no exchange field. Symmetry lets the spins cant when they lie along some of these directions. The projected form leaves out the energy of that canting, which can exceed the whole anisotropy, and reverse its sign.", "The finest k-mesh has 13,500 points. The directions' energies are summed on it by tetrahedra, which have no smearing but converge more slowly with the k-mesh. The density, the spin and orbital moments and the elements' shares have a Gaussian smearing of 0.1 eV. The PAW data and the cutoff, of 495 eV, are the defaults of the DFT code.", "The remaining notes are on the crystal's structure and ground state.", "DFT often gives a metal weak moments that the real one lacks, so this one's may not be real."]}, "run_times": {"this_property": ["r²SCAN single point (8 atoms, 500 k-points, spin-polarised): 20 s on 4 vCPUs (Intel Xeon).", "NumPy and SciPy, dipolar sum over the spin density: 4 s on 4 vCPUs (Intel Xeon).", "r²SCAN single point with force-theorem magnetic anisotropy, continued from the converged state, 2 runs (8 atoms, 500 k-points, spin-polarised): 3.9 min (4,000-point k-mesh for the non-self-consistent bands) and 9.4 min (13,500-point k-mesh for the non-self-consistent bands) on 4 vCPUs (Intel Xeon).", "Together these used 55 vCPU-minutes."]}}